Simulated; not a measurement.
{"material": "amorphous SiO₂/largely crystalline HfO₂ with an oxide layer of 75% Pm and 25% Eu", "family": "dipole layers between amorphous silica and largely crystalline hafnia", "design": {"dopant": "Eu", "codopant": "Pm", "share": 75}, "added_cations_1e14_per_cm2": {"Eu": 1.81, "Pm": 5.44}, "method": "Learned potentials made this structure. NEP89 quenched the two films, and PET-MAD relaxed them, and then, with every mass set to 25 u, melted the middle of the stack at 5000 K, held it at 3200 K for 4.5 ps, cooled it to 1400 K in 9 ps and then to 100 K, and relaxed it. r²SCAN in VASP at 420 eV (PAW, Γ point, dipole correction) then relaxed it for up to 12 steps, towards 0.12 eV/Å. Atoms tagged 0 stayed where the potentials put them, and those tagged 2 moved as one body. A threshold shift is the vacuum step of a blank, which is the same stack with a layer of HfO₂, less this stack's. The learned potential is poor for open 4f shells, so it melted Y in place of Eu, and only the DFT relaxation tells the two apart. There Eu is trivalent, with its 4f electrons held in the core, so their levels are left out of the gap. The learned potential is poor for open 4f shells, so it melted La in place of Pm, and only the DFT relaxation tells the two apart. There Pm is trivalent, with its 4f electrons held in the core, so their levels are left out of the gap. Our DFT code has no PAW file of Eu, Gd or Yb with 4f in the core, so VASP calculated these cells. The undoped ones are our DFT code's.", "check_against_measurements": "This method missed its check: for six elements, differences between mean shifts were 0.32 V off, where 0.25 was allowed and predicting no change gives 0.44. That supports a large change's direction, and not its size. The other quantities are unchecked. No measured shift was compared for Eu. No measured shift was compared for Pm.", "limits": "There is no silicon channel, gate metal or fixed charge, and the layer was put at the interface by hand. The potentials have no explicit long-range electrostatics. PET-MAD's energies favour large dipoles more than r²SCAN's do, so it probably exaggerates differences between layers. The slab's free faces can set its gap. The melt's height is fixed by an assumed volume for each oxide, which the added thickness mostly repeats.", "note": "This is one small glass. Its step scatters from glass to glass by 0.6 to 1.2 V, depending on the layer, so only the mean of many is a prediction. A state's shares are of its weight inside VASP's PAW spheres, and another division would give other shares.", "caution": "Some of these results are doubtful; see the notes after them.", "zero_of_the_shifts": "The blank only adds HfO₂ to HfO₂, which should shift nothing, yet its vacuum step lies 0.26 ± 0.05 V from that of the stack with no layer, for an unknown cause. So the zero of these shifts is unsure by about that much, and those from the blank were mostly more negative than the measured ones.", "threshold_shift_of_all_cells_V": {"mean": -0.5, "standard_error": 0.063, "cells": 128, "mean_from_the_stack_with_no_layer": -0.236}, "r2SCAN": {"vacuum_step_hafnia_less_silica_eV": -1.913, "slab_gap_eV": 3.678, "highest_filled_state_shares": {"O": 0.81, "Si": 0.0, "Hf": 0.02, "Pm": 0.05, "Eu": 0.13}, "lowest_empty_state_shares": {"O": 0.14, "Si": 0.0, "Hf": 0.86, "Pm": 0.0, "Eu": 0.0}, "threshold_shift_V": 0.237, "largest_force_left_eV_per_angstrom": 0.118, "dopants": {"Eu": {"effective_coordination_number": 5.74, "oxygen_bond_angstrom": 2.365, "share_of_its_oxygens_on_Si": 0.09, "share_of_its_oxygens_on_Hf": 0.73}, "Pm": {"effective_coordination_number": 5.02, "oxygen_bond_angstrom": 2.349, "share_of_its_oxygens_on_Si": 0.21, "share_of_its_oxygens_on_Hf": 0.71}}, "Si_O_Si_bridges": 45, "oxygens_on_one_Si": 6, "O_O_bonds": 0}, "structure_from_the_learned_potentials": {"cell_angstrom": [10.5, 10.5, 29.0], "elements": "O O O O Si O O Si Si Si O O Si O O O O Si Si O O O O O Si Si O Si O O O O O Si Si Si O Si Si Si Si O O O O O O Si O O O O O O O O O O Si Si Si O O Si O O Si O O O Si O O O Hf O O Hf O O O Hf O O Hf O Hf Hf O O O O Hf Hf Hf O O O Hf Hf O O O O O O O Hf Hf Hf Hf O O Hf Hf O O O O Hf O O Hf Hf O Hf O Hf O O O Hf O O O O O O Hf O O O O O O O Pm O Pm O Pm O Eu O O O O O O Pm Eu O Pm Pm", "tags": "01001011111001110110111010011010100000000111001001101010000100000110111021211212122221222112111221122222221111111222111112112112121212122222121111111111111111111111", "positions_angstrom": [[6.782, 2.084, 7.262], [1.075, 10.159, 11.393], [2.41, 1.189, 8.06], [6.141, 0.869, 5.023], [1.674, 6.239, 11.655], [6.708, 7.78, 6.291], [7.629, 7.896, 12.59], [10.175, 0.437, 11.521], [0.147, 4.437, 9.426], [7.848, 9.216, 11.734], [3.173, 2.707, 13.483], [4.824, 8.987, 5.143], [7.979, 6.825, 6.709], [4.92, 1.378, 12.035], [4.673, 5.772, 10.018], [0.954, 5.459, 10.44], [10.348, 5.186, 7.944], [2.505, 2.372, 9.255], [8.876, 7.633, 9.581], [9.706, 1.882, 7.665], [1.108, 3.183, 9.104], [6.622, 10.208, 11.884], [8.576, 6.242, 10.27], [5.014, 4.557, 7.459], [6.274, 1.139, 11.222], [10.426, 5.354, 6.329], [1.465, 5.712, 5.877], [8.928, 2.887, 11.773], [2.083, 9.247, 9.146], [2.702, 5.34, 8.155], [9.495, 3.804, 10.495], [10.083, 3.88, 5.772], [10.13, 1.871, 12.245], [9.359, 0.531, 8.499], [7.016, 2.098, 5.649], [4.957, 0.007, 5.751], [5.346, 5.989, 5.201], [6.513, 0.741, 8.119], [1.21, 9.049, 7.783], [5.143, 7.518, 5.811], [9.977, 2.309, 6.118], [7.949, 8.818, 10.185], [9.196, 9.917, 12.301], [8.627, 3.806, 13.075], [9.336, 6.486, 5.833], [7.905, 10.429, 8.138], [2.675, 1.99, 10.847], [2.366, 6.455, 7.028], [0.948, 1.643, 5.783], [3.083, 5.63, 12.189], [6.016, 1.045, 9.623], [7.331, 5.355, 6.898], [0.749, 6.281, 12.977], [8.602, 1.874, 5.309], [3.781, 3.345, 9.131], [1.222, 7.476, 7.573], [6.362, 3.542, 5.249], [3.753, 7.246, 6.674], [2.174, 0.802, 6.463], [4.635, 5.387, 11.642], [5.979, 4.816, 6.179], [10.334, 9.829, 8.058], [5.356, 10.391, 7.348], [4.13, 4.898, 8.776], [1.809, 9.721, 6.435], [4.712, 3.787, 11.635], [3.749, 2.501, 12.016], [3.577, 0.885, 5.643], [9.571, 0.796, 10.057], [5.615, 6.169, 12.622], [1.292, 8.837, 10.482], [8.545, 7.534, 8.029], [7.564, 5.476, 22.151], [9.202, 3.937, 19.993], [2.312, 6.595, 22.448], [2.263, 7.132, 20.18], [0.801, 4.277, 18.611], [9.314, 1.343, 22.449], [6.679, 1.873, 14.858], [7.562, 8.002, 21.959], [5.662, 4.256, 15.942], [4.062, 4.011, 23.548], [4.054, 2.754, 21.965], [5.813, 7.967, 23.911], [2.312, 1.346, 22.449], [0.276, 1.701, 18.174], [5.815, 6.593, 22.443], [4.062, 9.26, 23.546], [2.315, 5.161, 23.977], [0.814, 9.584, 18.704], [9.324, 1.443, 20.31], [0.56, 8.001, 21.961], [6.397, 7.476, 14.191], [5.498, 0.353, 18.509], [4.151, 2.917, 19.851], [5.816, 5.159, 23.971], [0.561, 2.752, 21.966], [6.128, 9.054, 19.276], [7.529, 2.779, 19.679], [5.814, 1.344, 22.447], [9.314, 2.716, 23.919], [2.31, 7.968, 23.917], [5.813, 10.408, 23.974], [2.314, 10.41, 23.975], [4.062, 0.229, 22.155], [7.562, 2.752, 21.963], [7.722, 3.932, 17.928], [9.324, 5.2, 18.387], [7.559, 7.773, 19.823], [0.465, 2.749, 19.88], [4.184, 8.051, 19.727], [1.292, 8.061, 15.689], [3.794, 7.099, 18.008], [0.563, 9.257, 23.546], [7.564, 9.256, 23.544], [9.314, 10.406, 23.976], [5.604, 0.123, 16.553], [3.732, 9.82, 18.911], [5.772, 6.776, 20.282], [9.496, 0.185, 18.571], [9.336, 6.651, 20.312], [7.564, 0.227, 22.157], [2.187, 5.748, 18.128], [7.544, 0.416, 15.887], [9.312, 7.965, 23.914], [0.379, 8.012, 19.833], [9.716, 4.83, 16.418], [7.565, 4.01, 23.544], [3.496, 4.607, 19.07], [9.312, 5.159, 23.973], [4.444, 2.064, 18.083], [0.564, 4.008, 23.55], [2.314, 1.977, 20.3], [5.812, 2.719, 23.915], [5.804, 1.457, 20.302], [0.564, 0.225, 22.156], [0.565, 5.474, 22.157], [2.312, 2.718, 23.921], [9.315, 6.593, 22.444], [4.054, 8.004, 21.961], [9.059, 9.153, 19.823], [4.062, 5.478, 22.156], [5.939, 3.969, 19.845], [0.332, 6.831, 18.16], [7.786, 6.198, 14.781], [2.191, 1.365, 16.052], [5.694, 5.319, 17.885], [10.388, 8.1, 10.094], [2.341, 9.836, 16.912], [7.893, 6.739, 18.086], [8.962, 5.955, 12.415], [4.629, 7.578, 15.035], [0.547, 2.843, 16.335], [7.529, 2.152, 11.414], [2.148, 7.75, 11.293], [9.139, 9.777, 16.849], [7.551, 1.071, 18.227], [2.335, 4.951, 16.344], [7.428, 9.052, 15.011], [4.43, 2.317, 15.455], [7.816, 3.756, 15.369], [9.121, 1.949, 15.828], [2.713, 6.523, 14.679], [9.48, 7.648, 16.022]]}, "structure_after_r2SCAN": {"cell_angstrom": [10.5, 10.5, 29.0], "elements": "O O O O Si O O Si Si Si O O Si O O O O Si Si O O O O O Si Si O Si O O O O O Si Si Si O Si Si Si Si O O O O O O Si O O O O O O O O O O Si Si Si O O Si O O Si O O O Si O O O Hf O O Hf O O O Hf O O Hf O Hf Hf O O O O Hf Hf Hf O O O Hf Hf O O O O O O O Hf Hf Hf Hf O O Hf Hf O O O O Hf O O Hf Hf O Hf O Hf O O O Hf O O O O O O Hf O O O O O O O Pm O Pm O Pm O Eu O O O O O O Pm Eu O Pm Pm", "tags": "01001011111001110110111010011010100000000111001001101010000100000110111021211212122221222112111221122222221111111222111112112112121212122222121111111111111111111111", "positions_angstrom": [[6.782, 2.084, 7.262], [1.046, 10.12, 11.427], [2.41, 1.189, 8.06], [6.141, 0.869, 5.023], [1.585, 6.199, 11.678], [6.708, 7.78, 6.291], [7.604, 7.78, 12.61], [10.135, 0.382, 11.538], [0.111, 4.417, 9.421], [7.802, 9.113, 11.759], [3.019, 2.421, 13.464], [4.824, 8.987, 5.143], [7.979, 6.825, 6.709], [4.841, 1.272, 11.96], [4.6, 5.734, 10.061], [0.955, 5.405, 10.433], [10.348, 5.186, 7.944], [2.479, 2.373, 9.232], [8.877, 7.597, 9.585], [9.706, 1.882, 7.665], [1.088, 3.183, 9.066], [6.572, 10.109, 11.895], [8.654, 6.183, 10.263], [5.014, 4.557, 7.459], [6.222, 1.032, 11.209], [10.426, 5.354, 6.329], [1.465, 5.712, 5.877], [8.864, 2.816, 11.724], [2.082, 9.231, 9.158], [2.702, 5.34, 8.155], [9.457, 3.737, 10.47], [10.083, 3.88, 5.772], [10.058, 1.819, 12.268], [9.359, 0.531, 8.499], [7.016, 2.098, 5.649], [4.957, 0.007, 5.751], [5.346, 5.989, 5.201], [6.513, 0.741, 8.119], [1.21, 9.049, 7.783], [5.143, 7.518, 5.811], [9.977, 2.309, 6.118], [7.906, 8.738, 10.201], [9.146, 9.852, 12.299], [8.491, 3.742, 13.006], [9.336, 6.486, 5.833], [7.905, 10.429, 8.138], [2.596, 1.928, 10.801], [2.366, 6.455, 7.028], [0.948, 1.643, 5.783], [2.993, 5.617, 12.284], [5.983, 0.989, 9.61], [7.331, 5.355, 6.898], [0.575, 6.2, 12.951], [8.602, 1.874, 5.309], [3.766, 3.34, 9.129], [1.222, 7.476, 7.573], [6.362, 3.542, 5.249], [3.753, 7.246, 6.674], [2.174, 0.802, 6.463], [4.51, 5.294, 11.66], [5.979, 4.816, 6.179], [10.334, 9.829, 8.058], [5.356, 10.391, 7.348], [4.13, 4.898, 8.776], [1.809, 9.721, 6.435], [4.539, 3.7, 11.697], [3.643, 2.356, 12.006], [3.577, 0.885, 5.643], [9.568, 0.768, 10.063], [5.634, 6.023, 12.501], [1.274, 8.815, 10.488], [8.545, 7.534, 8.029], [7.021, 4.895, 21.948], [8.701, 3.366, 19.827], [1.769, 6.014, 22.244], [1.732, 6.562, 19.962], [0.284, 3.783, 18.46], [8.771, 0.763, 22.246], [6.306, 1.51, 14.689], [7.019, 7.421, 21.756], [5.152, 3.796, 15.886], [3.519, 3.431, 23.344], [3.511, 2.174, 21.761], [5.269, 7.387, 23.707], [1.769, 0.766, 22.246], [-0.124, 1.135, 17.991], [5.271, 6.013, 22.239], [3.518, 8.68, 23.342], [1.772, 4.58, 23.774], [0.326, 9.153, 18.848], [8.827, 0.91, 20.142], [0.016, 7.421, 21.758], [6.178, 7.24, 14.1], [4.989, -0.209, 18.26], [3.625, 2.322, 19.652], [5.272, 4.579, 23.768], [0.017, 2.172, 21.763], [5.558, 8.522, 19.14], [7.02, 2.237, 19.5], [5.27, 0.763, 22.244], [8.77, 2.136, 23.716], [1.767, 7.388, 23.714], [5.269, 9.827, 23.771], [1.77, 9.829, 23.772], [3.519, -0.352, 21.952], [7.019, 2.171, 21.76], [7.205, 3.432, 17.818], [8.771, 4.712, 18.27], [6.984, 7.229, 19.644], [-0.038, 2.215, 19.68], [3.662, 7.525, 19.501], [0.917, 7.789, 15.723], [3.386, 6.454, 17.869], [0.019, 8.676, 23.343], [7.02, 8.676, 23.341], [8.77, 9.826, 23.772], [5.26, -0.229, 16.343], [3.22, 9.226, 18.518], [5.214, 6.219, 20.096], [9.011, -0.33, 18.474], [8.77, 6.09, 20.137], [7.02, -0.354, 21.954], [1.686, 5.255, 18.016], [7.223, 0.134, 15.753], [8.769, 7.384, 23.71], [-0.174, 7.473, 19.688], [9.2, 4.502, 16.334], [7.021, 3.429, 23.341], [2.974, 3.975, 18.807], [8.768, 4.578, 23.77], [3.89, 1.458, 17.903], [0.02, 3.428, 23.347], [1.786, 1.409, 20.126], [5.268, 2.139, 23.712], [5.272, 0.865, 20.092], [0.02, -0.355, 21.953], [0.022, 4.893, 21.954], [1.768, 2.138, 23.718], [8.771, 6.012, 22.241], [3.511, 7.423, 21.758], [8.48, 8.564, 19.555], [3.518, 4.897, 21.953], [5.396, 3.374, 19.689], [-0.208, 6.366, 18.007], [7.588, 5.977, 14.656], [1.818, 1.085, 15.872], [5.178, 4.764, 17.847], [10.372, 8.111, 10.062], [1.506, 9.699, 16.942], [7.284, 6.191, 17.944], [8.818, 5.854, 12.399], [4.398, 7.13, 14.886], [0.184, 2.55, 16.159], [7.477, 2.053, 11.382], [2.075, 7.703, 11.324], [8.988, 9.428, 16.665], [7.11, 0.553, 18.065], [1.737, 4.666, 16.165], [7.152, 8.764, 14.992], [4.091, 1.828, 15.38], [7.371, 3.481, 15.182], [8.712, 1.643, 15.691], [2.364, 6.328, 14.742], [9.142, 7.248, 15.98]]}, "notes_on_the_results": {"known_limit": "Where our DFT code holds a lanthanide's 4f shell in the core, it uses pslibrary's PAW files with an added f projector. That projector was set by agreement with VASP, so a repeat in VASP isn't wholly independent. "}, "run_times": ["melt and quench of 2 cells with the learned potential PET-MAD, 64 runs (164 atoms): 1,916 to 7,999 s each on 4 vCPUs (AMD EPYC, Intel Xeon).", "r²SCAN relaxation in VASP, 128 runs (164 atoms): 861 to 7,116 s each on 16 vCPUs (AMD EPYC, Intel Xeon).", "HSE06 single point in VASP, 4 runs (164 atoms): 1,146 to 2,007 s each on 16 vCPUs (AMD EPYC)."]}